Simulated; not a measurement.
{"formula": "Ga2TeSe2", "space_group": "I4_1md", "property": "electric field gradients and quadrupole couplings", "method": {"name": "r²SCAN+rVV10", "program": "dft", "known_error": "In our tests on 74 crystals, 83 quadrupole couplings of various elements lay typically 10% from the measured ones, and within 25% four times in five, though small ones can be far off."}, "notes": ["The gradients are for atoms at rest. Vzz is the tensor's principal value of largest size. A coupling is the size of eQVzz/h, for the isotope's tabulated quadrupole moment Q (Stone, IAEA, INDC(NDS)-0833, 2021).", "Spin–orbit coupling is left out, which can move the gradients at and beside Te. In our tests it moved some heavy elements' by next to nothing, and Bi's in Bi₂Se₃ by over half.", "The remaining notes are on the crystal's structure and ground state.", "The gap in r²SCAN+rVV10 is typically 20 to 30% too narrow, by our tests.", "With spin–orbit coupling a gap in r²SCAN+rVV10 is usually too narrow, so it needn't be nearer the real one than the gap without."], "structure": {"cell": {"a": 7.279, "c": 10.676}, "sites": [["Ga", "8b", 0, 0.2252, 0], ["Te", "4a", 0, 0, 0.5994], ["Se", "8b", 0, 0.2496, 0.2255]], "relaxed_in": "r²SCAN+rVV10", "starting_structure": "a calculated one from the Materials Project"}, "values": {"sites": {"Ga": {"Vzz_1e21_V_per_m2": -4.66, "asymmetry": 0.38, "Vzz_axis": "towards a neighbouring Te", "isotope": "69Ga", "quadrupole_coupling_size_MHz": 19.3, "highest_NQR_line_MHz": 9.87}, "Te": {"Vzz_1e21_V_per_m2": -54.1, "asymmetry": 0.43}, "Se": {"Vzz_1e21_V_per_m2": -10.1, "asymmetry": 0.06}}}, "ground_state": {"method": "r²SCAN+rVV10", "program": "dft", "energy_above_hull_meV_per_atom": 0, "magnetic_order": "none"}, "notes_on_the_results": {"notes": ["By Löwdin's projections, Ga's p orbital along the axis of Vzz holds 0.65 electrons, and the two across it 0.56 each on average. These counts move charge from anions to cations, so they compare only between sites with like neighbours, and to about 0.03 electron. So small an imbalance says little about the gradient."]}, "run_times": {"this_property": ["r²SCAN+rVV10 single point with electric field gradients (10 atoms, 5×5×5 k-mesh): 34 s on 4 vCPUs (AMD EPYC).", "r²SCAN+rVV10 single point (10 atoms, 5×5×5 k-mesh): 42 s on 4 vCPUs (AMD EPYC).", "Together these used 5.1 vCPU-minutes."]}}